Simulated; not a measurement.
{"formula": "Bi3Mg2Nb3O14", "space_group": "R-3m", "property": "relaxed structure and formation energy", "method": {"name": "r²SCAN", "program": "dft", "known_error": "On oxides and halides in our tests, it missed measured formation enthalpies by 0.07 eV per atom and volumes by 1% on average. Its competing phases and elements may have used any of our builds. Put on one zero, their energies agreed within 0.13 meV per atom in nine of ten, but about one magnetic run in fifty ended in another state."}, "notes": ["A learned potential took the relaxation's first steps, and DFT finished it. No distortion of lower symmetry was looked for, except any that an order of spins or orbitals brings, so the crystal may be unstable against one.", "The values with spin–orbit coupling rest on a further run, with no atom moved. All the others leave it out. In our tests on four compounds of Pb, formation energies lay 0.12 eV per atom below measured enthalpies on average without the coupling, and 0.03 below with it.", "The hull is built from a list of measured and predicted phases of these elements, in the same method. Most of those were relaxed by a learned potential and then loosely by DFT, which in a few left the potential's cell as it was.", "In our tests the cohesive energies of 22 transition metals missed by 0.4 eV per atom on average, and a compound carries its elements' errors in proportion.", "Without spin–orbit coupling, which lowers free atoms of Tl, Pb, Bi and Po, the cohesive energy is too high.", "A label such as Mg1 counts that element's sites, in the structure's order.", "Our list of phases has no other structure of this formula, so none was compared.", "The relaxed crystal is itself among the listed phases, one from the Materials Project.", "With spin–orbit coupling a gap in r²SCAN is usually too narrow, so it needn't be nearer the real one than the gap without."], "structure": {"cell": {"a": 7.447, "c": 17.601}, "sites": [["Bi", "9d", 0.5, 0, 0.5], ["Mg", "3a", 0, 0, 0], ["Mg", "3b", 0, 0, 0.5], ["Nb", "9e", 0.5, 0, 0], ["O", "6c", 0, 0, 0.1109], ["O", "18h", 0.1307, 0.8693, 0.6858], ["O", "18h", 0.1444, 0.8556, 0.4434]], "relaxed_in": "r²SCAN", "before_relaxation": {"source": "a calculated one from the Materials Project", "space_group": "R-3m", "cell": {"a": 7.537, "c": 17.71}, "sites": [["Bi", "9d", 0.5, 0, 0.5], ["Mg", "3a", 0, 0, 0], ["Mg", "3b", 0, 0, 0.5], ["Nb", "9e", 0.5, 0, 0], ["O", "6c", 0, 0, 0.1114], ["O", "18h", 0.1312, 0.8688, 0.6877], ["O", "18h", 0.1434, 0.8566, 0.4438]]}}, "values": {"formation_energy_eV_per_atom": -2.36, "energy_above_hull_meV_per_atom": 68, "cohesive_energy_eV_per_atom": 5.51, "band_gap_eV": 2.74, "gap_is_direct": true, "least_direct_gap_eV": 2.74, "density_g_per_cm3": 6.94, "volume_Å3_per_atom": 12.81, "magnetic_order": "none", "formation_energy_with_spin_orbit_eV_per_atom": -2.288, "band_gap_with_spin_orbit_eV": 2.19, "least_direct_gap_with_spin_orbit_eV": 2.19, "dimensions_of_bonding": 3, "is_polar": false, "nearest_neighbours_Å": {"Mg–O": 1.95, "Nb–O": 1.96, "Bi–O": 2.36}, "neighbours": {"Bi": "8 O (2 at 2.36, 4 at 2.51 and 2 at 2.64 Å)", "Mg1": "8 O (2 at 1.95 and 6 at 2.64 Å, the nearest two 180° apart)", "Mg2": "6 O at 2.11 Å [MgO₆ octahedron, angles 80 to 100°]", "Nb": "6 O (2 at 1.96 and 4 at 1.99 Å) [NbO₆ octahedron, angles 85 to 95°]", "O1": "1 Mg at 1.95 Å and 3 Bi at 2.36 Å", "O2": "2 Nb at 1.99 Å (139° apart), 1 Mg at 2.64 Å and 1 Bi at 2.64 Å", "O3": "1 Nb at 1.96 Å, 1 Mg at 2.11 Å and 2 Bi at 2.51 Å"}, "shortest_distances_of_other_pairs_Å": {"Bi–Mg": 3.64, "Bi–Nb": 3.64, "Mg–Nb": 3.64, "Bi–Bi": 3.72, "Nb–Nb": 3.72}, "lowest_mixture_of_other_formulas": [{"formula": "Bi4Nb2O11", "space_group": "P-1", "share_of_atoms": 0.386, "formation_energy_eV_per_atom": -2.01, "structure_is_by_analogy": true}, {"formula": "Mg4Nb2O9", "space_group": "P-3c1", "share_of_atoms": 0.341, "formation_energy_eV_per_atom": -3.001, "structure_is_from": "the Materials Project"}, {"formula": "BiNbO4", "space_group": "Pnna", "share_of_atoms": 0.273, "formation_energy_eV_per_atom": -2.304, "structure_is_from": "the Materials Project"}], "energy_above_that_mixture_meV_per_atom": 68}, "notes_on_the_results": {"notes": ["Through its 8 O, Bi shares edges with 4 Bi, 4 Mg and 4 Nb. Through its 8 O, Mg1 shares edges with 6 Bi and 6 Nb. Through its 6 O, Mg2 shares edges with 6 Bi, and corners with 6 Nb. Through its 6 O, Nb shares edges with 4 Bi and 2 Mg, and corners with 2 Mg and 4 Nb (Nb–O–Nb 139°).", "The formation energy is relative to rhombohedral Bi, hcp Mg, bcc Nb and O₂ molecules.", "No moments survive from a start with parallel spins.", "The band gap is direct, at the zone-boundary point k = (0, 0, 1.5). Here k is in the reciprocal axes of the conventional cell.", "Without spin–orbit coupling, a wide gap in r²SCAN of an oxide of Bi is typically within about 10% of the measured edge of absorption."]}, "run_times": {"relaxation_and_ground_state": ["The learned potential PET-MAD, first guess at the structure, which DFT may not use (22 atoms): 8 s on 4 vCPUs (AMD EPYC).", "r²SCAN single point, 3 runs (22 atoms): from 9 s (3×3×3 k-mesh) to 18 s (50 k-points, spin-polarised) on 4 vCPUs (AMD EPYC), summing to 41 s.", "r²SCAN relaxation (22 atoms, 50 k-points, 5 steps): 9 s on 16 vCPUs (AMD EPYC).", "r²SCAN single point with band energies (22 atoms, 50 k-points, bands at 34 k-points): 7 s on 16 vCPUs (AMD EPYC).", "r²SCAN single point with band energies (22 atoms, 50 k-points, bands at 3 k-points): 8 s on 4 vCPUs (AMD EPYC).", "r²SCAN+SOC single point with band energies, 2 runs (22 atoms, 3×3×3 k-mesh): 8 s (bands at 7 k-points) and 13 s (with a search for the band edges over many further k-points) on 16 vCPUs (AMD EPYC).", "Together these used 14 vCPU-minutes."]}}